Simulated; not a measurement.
{"formula": "SrPtF6", "space_group": "R-3m", "property": "band gap", "method": {"name": "HSE06, without phonons or spin–orbit coupling, but for the values that name the coupling", "program": "dft", "known_error": "We have no test on such crystals, and in our tests on nine compounds of Pd, Pt or Ir without moments, none an oxide, fluoride or chloride, HSE06 missed the measured gap by 0.3 eV on average, either way."}, "notes": ["If this gap lies between the filled and the empty d levels of Pt, excitations within that shell can absorb light far below it.", "HSE06's band edges were sought on its k-mesh, at points where the ground state's bands lie at or near their edges, and where its own levels pointed to a narrower gap. So a place that symmetry doesn't fix is usually taken from those bands, and is only rough.", "The change that spin–orbit coupling makes to the gap is from HSE06 made self-consistent with it.", "Coordinates of k are in the reciprocal axes of the conventional cell."], "caution": "The crystal's structure or ground state is in some doubt; see the notes after the results.", "structure": {"cell": {"a": 7.232, "c": 7.043}, "sites": [["Sr", "3a", 0, 0, 0], ["Pt", "3b", 0, 0, 0.5], ["F", "18h", 0.119, 0.881, 0.6764]], "relaxed_in": "r²SCAN", "starting_structure": "a calculated one from the Alexandria database"}, "values": {"band_gap_eV": 4.79, "gap_type": "indirect", "valence_top_at": "zone-boundary point k = (0.5, 0.5, 0)", "conduction_bottom_at": "Γ", "least_direct_gap_eV": 4.87, "least_direct_gap_at": "near k = (0.3, 0.7, 0.29)", "band_gap_with_spin_orbit_eV": 4.54, "least_direct_gap_with_spin_orbit_eV": 4.58}, "ground_state": {"method": "r²SCAN", "program": "dft", "energy_above_hull_meV_per_atom": 9, "band_gap_eV": 3.1, "band_gap_with_spin_orbit_eV": 2.85, "magnetic_order": "none"}, "notes_on_the_results": {"notes": ["The remaining notes are on the crystal's structure and ground state.", "The crystal lies 9 meV per atom above another structure of this formula, one from our own calculations in space group R-3."]}, "run_times": {"this_property": ["HSE06 single point with band energies, 3 runs (8 atoms, 54 k-points): from 12 s (bands at 4 k-points) to 13 s (bands at 2 k-points) on 16 vCPUs (AMD EPYC), summing to 38 s.", "HSE06+SOC single point with band energies (8 atoms, 54 k-points, bands at 2 k-points): 68 s on 16 vCPUs (AMD EPYC).", "Together these used 28 vCPU-minutes."]}}